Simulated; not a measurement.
{"formula": "C10H8Cl2CoN2", "space_group": "P-1", "property": "magnetic ground state among collinear orders", "method": {"name": "r²SCAN+rVV10", "program": "dft", "known_error": "On insulators without a U in our tests, it told rightly whether a magnet has a net moment or is an antiferromagnet in 124 of 135, missed measured ordered moments by 0.4 μB on average, and gave an order to 9 of 22 that really have none. Its competing phases and elements may have used any of our builds. Put on one zero, their energies agreed within 0.13 meV per atom in nine of ten, but about one magnetic run in fifty ended in another state."}, "notes": ["The moments are spins alone, and a site's is that within a sphere whose radius is about 0.4 of its atom's shortest bond.", "A label such as N1 counts that element's sites, in the structure's order.", "Without a U, the gap in r²SCAN+rVV10 of a compound with moments on an open d shell can be several times too narrow."], "caution": "Some of these results are doubtful; see the notes after them.", "structure": {"cell": {"a": 8.054, "b": 8.183, "c": 8.552, "alpha": 108.76, "beta": 107.41, "gamma": 91.36}, "sites": [["N", "2i", 0.1701, 0.4383, 0.1877], ["N", "2i", 0.2462, 0.2851, 0.9057], ["H", "2i", 0.1029, 0.4128, 0.3927], ["H", "2i", 0.1192, 0.7331, 0.5426], ["H", "2i", 0.1899, 0.9347, 0.3961], ["H", "2i", 0.2557, 0.812, 0.1223], ["H", "2i", 0.2834, 0.0555, 0.7379], ["H", "2i", 0.3254, 0.6897, 0.9001], ["H", "2i", 0.3854, 0.1978, 0.5577], ["H", "2i", 0.409, 0.5233, 0.6464], ["Co", "2i", 0.1719, 0.1757, 0.0639], ["C", "2i", 0.1361, 0.5061, 0.3376], ["C", "2i", 0.1437, 0.6836, 0.419], ["C", "2i", 0.1848, 0.7951, 0.3392], ["C", "2i", 0.2131, 0.5464, 0.1115], ["C", "2i", 0.2196, 0.726, 0.1834], ["C", "2i", 0.2574, 0.4601, 0.9529], ["C", "2i", 0.291, 0.195, 0.7669], ["C", "2i", 0.3142, 0.5491, 0.8602], ["C", "2i", 0.3481, 0.2745, 0.6682], ["C", "2i", 0.3602, 0.4547, 0.7165], ["Cl", "2i", 0.0532, 0.9026, 0.8323], ["Cl", "2i", 0.4305, 0.1426, 0.2423]], "relaxed_in": "r²SCAN+rVV10", "starting_structure": "a measured one from the Crystallography Open Database"}, "values": {"magnetic_order": "ferromagnetic", "kind_of_order_is_decided_in_this_method": false, "net_moment_μB_per_formula_unit": 3.0, "magnetisation_T": 0.14, "site_moments_μB": {"N1": 0.04, "N2": 0.04, "Co": 2.48, "Cl1": 0.09, "Cl2": 0.08}, "list_of_orders": [{"order": "spins opposed in none of the Co–Co pairs at 3.60 Å, all at 6.29 Å and all at 7.83 Å", "energy_meV_per_magnetic_atom": -0.3}, {"order": "spins opposed in none of the Co–Co pairs at 3.60 Å, all at 6.29 Å and none at 7.83 Å", "energy_meV_per_magnetic_atom": -0.3}, {"order": "spins opposed in none of the Co–Co pairs at 3.60 Å, half at 6.29 Å and none at 7.83 Å", "energy_meV_per_magnetic_atom": -0.3}, {"order": "spins opposed in none of the Co–Co pairs at 3.60 Å, half at 6.29 Å and all at 7.83 Å", "energy_meV_per_magnetic_atom": -0.2}, {"order": "spins opposed in all of the Co–Co pairs at 3.60 Å, all at 6.29 Å and none at 7.83 Å", "energy_meV_per_magnetic_atom": 0.0}, {"order": "parallel spins", "energy_meV_per_magnetic_atom": 0}]}, "ground_state": {"method": "r²SCAN+rVV10", "program": "dft", "energy_above_hull_meV_per_atom": 216}, "notes_on_the_results": {"notes": ["By their coarse meshes of k-points, the list's energies can be several meV off.", "The lowest orders that were compared lie within 1 meV per magnetic atom of each other, so in this method the crystal would order only below about 10 K, if at all, unless other pairs of spins couple more strongly.", "The magnetic order is undecided, since the lowest states are too close to rank with confidence. One of them has opposed spins and no net moment, and the values are for another.", "No state is clearly lower than this one, of those found from 17 collinear starts. The list's distances and energies, per Co, are from rougher runs with fewer k-points, on the structure relaxed from parallel spins. With the full k-points, and relaxed only where that promised a gain, the best other state lies 0.3 meV per Co lower. That is so slight that parallel spins are shown by convention. The gap depends on the order: in r²SCAN+rVV10 and on the same k-points, another state, with opposed spins and no net moment, has a gap that is 0.05 eV wider. In the rougher runs, an opposed order at +0.1 meV per Co has a gap in r²SCAN+rVV10 that is 0.14 eV wider than parallel spins'. The list leaves out further states, from −0.1 up."]}}